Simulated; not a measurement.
{"formula": "ZnTi2Se4", "space_group": "Fd-3m", "property": "Bader charges", "method": {"name": "r²SCAN, with Bader's analysis of the density", "program": "our DFT code", "known_error": "In our tests on over 100 crystals, our DFT code's and VASP's mean charges of an element differed by 0.01 e in the median, and by about 0.3 e at most, in perchlorates, where our DFT code's match a calculation with all the electrons."}, "notes": ["A Bader charge is not an oxidation state: in a salt it's usually smaller, and in an alloy it also counts how the atoms share the space.", "Our own script averages the atoms' charges, and gives any maximum of the density on a bond between two like atoms of a non-metal or metalloid to those atoms.", "Electrons between the atoms, as in an electride, count as an atom's unless the density has a maximum there.", "The remaining notes are on the crystal's structure and ground state.", "Without a U, r²SCAN can turn an insulating sulfide or selenide with moments into a metal, as r²SCAN did GaV₄S₈ in our tests, though most such metals had no gap in HSE06 either.", "r²SCAN can give a metal moments that are too large, or that the real one lacks, and can choose the wrong order."], "caution": "The crystal's structure or ground state is in some doubt; see the notes after the results.", "structure": {"origin_choice": 2, "cell": {"a": 10.707}, "sites": [["Zn", "8a", 0.125, 0.125, 0.125], ["Ti", "16d", 0.5, 0.5, 0.5], ["Se", "32e", 0.256, 0.256, 0.256]], "relaxed_in": "r²SCAN", "starting_structure": "a calculated one from the Alexandria database"}, "values": {"mean_charges_e": {"Zn": 0.84, "Ti": 1.62, "Se": -1.02}, "mean_basin_volumes_Å3": {"Zn": 14.7, "Ti": 10.6, "Se": 29.4}}, "ground_state": {"method": "r²SCAN", "program": "our DFT code", "energy_above_hull_meV_per_atom": 31, "magnetic_order": "ferromagnetic"}, "notes_on_the_results": {"notes": ["The remaining notes are on the crystal's structure and ground state.", "The Ti ions lie on a symmetry axis and, by a rough count from the net moment, may have their d level partly filled, and no run started from a Jahn–Teller distortion that alternates from ion to ion. So r²SCAN could have missed a gap that needs such a distortion, or an order of the orbitals or charges."]}, "run_times": {"this_property": ["Our DFT code, r²SCAN single point with Bader charges (14 atoms, 8×8×8 k-mesh, spin-polarised): 28 s on 16 vCPUs (AMD EPYC)."]}}